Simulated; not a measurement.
{"material": "amorphous SiO₂/largely crystalline HfO₂ with an oxide layer of 75% Al and 25% Ce", "family": "dipole layers between amorphous silica and largely crystalline hafnia", "design": {"dopant": "Al", "codopant": "Ce", "share": 25}, "added_cations_1e14_per_cm2": {"Al": 5.44, "Ce": 1.81}, "method": "Learned potentials made this structure. NEP89 quenched the two films, and PET-MAD relaxed them, and then, with every mass set to 25 u, melted the middle of the stack at 5000 K, held it at 3200 K for 4.5 ps, cooled it to 1400 K in 9 ps and then to 100 K, and relaxed it. r²SCAN at 500 eV (PAW, Γ point, dipole correction) then relaxed it for up to 12 steps, towards 0.12 eV/Å. Atoms tagged 0 stayed where the potentials put them, and those tagged 2 moved as one body. The undoped stacks' and crystalline oxides' values were calculated beforehand in the DFT code, with the same PAW files. A threshold shift is the vacuum step of a blank, which is the same stack with a layer of HfO₂, less this stack's.", "check_against_measurements": "This method missed its check: for six elements, differences between mean shifts were 0.32 V off, where 0.25 was allowed and predicting no change gives 0.44. That supports a large change's direction, and not its size. The other quantities are unchecked. Measured with Al alone, in other stacks: +40 mV for each 10¹⁴/cm² (Suarez-Segovia et al., IEEE Electron Device Letters), and +0.12 V for 0.56 nm of its oxide (Zheng et al., IEEE Transactions on Electron Devices, 2022). No measured shift was compared for Ce.", "limits": "There is no silicon channel, gate metal or fixed charge, and the layer was put at the interface by hand. The potentials have no explicit long-range electrostatics. PET-MAD's energies favour large dipoles more than r²SCAN's do, so it probably exaggerates differences between layers. The slab's free faces can set its gap. The melt's height is fixed by an assumed volume for each oxide, which the added thickness mostly repeats.", "note": "This is one small glass. Its step scatters from glass to glass by 0.6 to 1.2 V, depending on the layer, so only the mean of many is a prediction. A state's shares are as the DFT code divides it among the atoms, and another division would give other shares.", "zero_of_the_shifts": "The blank only adds HfO₂ to HfO₂, which should shift nothing, yet its vacuum step lies 0.26 ± 0.05 V from that of the stack with no layer, for an unknown cause. So the zero of these shifts is unsure by about that much, and those from the blank were mostly more negative than the measured ones. This layer's mean shift is negative from the blank and positive from the stack with no layer, so the calculation doesn't show which way it moves a threshold.", "threshold_shift_of_all_cells_V": {"mean": -0.021, "standard_error": 0.073, "cells": 122, "mean_from_the_stack_with_no_layer": 0.248}, "r2SCAN": {"vacuum_step_hafnia_less_silica_eV": -1.571, "slab_gap_eV": 1.138, "highest_filled_state_shares": {"Si": 0.02, "O": 0.95, "Hf": 0.01, "Ce": 0.01, "Al": 0.01}, "lowest_empty_state_shares": {"Si": 0.0, "O": 0.04, "Hf": 0.0, "Ce": 0.96, "Al": 0.0}, "threshold_shift_V": -0.361, "largest_force_left_eV_per_angstrom": 0.225, "dopants": {"Al": {"effective_coordination_number": 4.53, "oxygen_bond_angstrom": 1.838, "share_of_its_oxygens_on_Si": 0.35, "share_of_its_oxygens_on_Hf": 0.5}, "Ce": {"effective_coordination_number": 3.88, "oxygen_bond_angstrom": 2.191, "share_of_its_oxygens_on_Si": 0.5, "share_of_its_oxygens_on_Hf": 0.38}}, "Si_O_Si_bridges": 41, "oxygens_on_one_Si": 14, "O_O_bonds": 0}, "structure_from_the_learned_potentials": {"cell_angstrom": [10.5, 10.5, 29.0], "elements": "Si O O O O Si Si O O O Si O Si O O Si Si O Si Si O O O O O O O Si O O Si O O O O O O O Si O Si Si O O Si O Si O O O O Si O O O O Si O O O Si O O Si O O Si O O Si Si Si O Hf Hf O O O O O O O O Hf O Hf O O O O O Hf O Hf O Hf O O O O O Hf Hf O O Hf Hf O O O O O Hf Hf O O O O Hf Hf O O O O Hf Hf O O O O Hf Hf O O Hf Hf O Hf Hf O O O Hf O O Ce O O O O O Ce O O O O Al Al Al O O O Al Al Al", "tags": "000001011011011100101010101100101100001101100101011011011110000110100100221222121111112221212121122121112212111222111122122112111222222112212211111111111111111111111", "positions_angstrom": [[2.89, 8.423, 6.011], [7.888, 6.806, 6.359], [8.286, 2.009, 7.338], [9.665, 8.575, 5.863], [4.387, 8.602, 5.436], [9.444, 0.072, 12.517], [6.776, 9.222, 8.892], [4.163, 3.373, 10.088], [0.403, 5.373, 13.376], [8.072, 8.752, 8.029], [0.076, 9.938, 15.268], [8.05, 4.78, 10.985], [1.938, 3.24, 7.078], [6.886, 10.32, 10.054], [6.669, 8.06, 12.325], [9.314, 4.964, 10.061], [1.843, 8.073, 8.552], [3.144, 2.26, 6.598], [6.154, 8.166, 13.88], [1.388, 6.0, 6.553], [6.34, 2.146, 10.714], [4.971, 0.527, 5.846], [2.686, 9.598, 12.274], [1.742, 9.541, 5.654], [5.824, 5.728, 11.666], [8.966, 5.626, 8.547], [6.4, 7.829, 9.746], [6.906, 5.971, 15.917], [0.643, 9.047, 8.011], [0.4, 2.81, 6.774], [0.173, 1.988, 10.262], [2.182, 4.626, 6.315], [6.208, 6.589, 17.239], [1.913, 7.035, 12.252], [7.006, 9.18, 5.601], [5.868, 2.868, 6.29], [1.496, 6.551, 8.084], [10.315, 5.756, 6.255], [2.748, 8.198, 11.498], [4.269, 7.775, 11.193], [8.16, 8.385, 6.434], [6.648, 0.709, 11.388], [7.888, 0.63, 12.401], [10.125, 0.452, 6.383], [8.85, 5.644, 6.924], [10.044, 3.484, 10.068], [0.329, 9.528, 6.473], [2.004, 8.357, 10.08], [4.987, 1.571, 8.35], [10.128, 0.992, 11.384], [10.38, 5.965, 10.859], [9.874, 1.693, 7.355], [1.758, 2.112, 10.672], [5.359, 0.502, 12.434], [2.157, 7.042, 5.576], [7.283, 9.11, 14.548], [5.802, 7.246, 11.154], [2.134, 4.63, 11.198], [4.01, 0.788, 14.575], [5.635, 9.435, 7.766], [4.702, 1.822, 6.757], [6.578, 3.609, 8.652], [3.113, 8.473, 7.628], [1.107, 5.666, 11.928], [9.457, 8.963, 12.274], [1.97, 3.516, 8.663], [2.546, 3.443, 10.174], [10.328, 1.296, 8.84], [8.047, 4.34, 6.46], [5.492, 2.692, 9.452], [7.188, 3.207, 7.182], [5.518, 9.542, 6.152], [3.501, 2.337, 21.737], [0.0, 0.866, 23.13], [9.089, 7.787, 17.871], [6.996, 2.336, 21.741], [5.245, 4.824, 23.506], [5.251, 7.265, 23.557], [5.216, 9.009, 19.722], [5.252, 10.073, 23.503], [10.41, 8.333, 14.805], [8.793, 8.976, 19.836], [8.718, 1.02, 19.637], [3.425, 10.435, 19.436], [1.84, 8.999, 19.957], [0.008, 5.231, 19.44], [10.497, 4.864, 21.55], [10.495, 7.588, 21.744], [0.006, 10.115, 21.545], [9.226, 10.081, 16.255], [1.753, 10.07, 23.501], [4.946, 7.998, 17.958], [3.498, 4.865, 21.551], [3.449, 5.29, 19.442], [10.498, 2.339, 21.743], [6.902, 5.18, 19.488], [8.604, 6.308, 19.19], [3.498, 7.585, 21.747], [8.746, 4.824, 23.505], [8.173, 4.631, 13.753], [7.003, 7.583, 21.738], [1.73, 2.62, 18.039], [7.164, 10.331, 16.143], [1.82, 1.095, 19.588], [1.752, 2.012, 23.553], [3.501, 0.866, 23.128], [5.222, 2.57, 18.29], [8.744, 7.268, 23.564], [0.306, 6.54, 17.786], [8.795, 3.074, 16.004], [8.795, 3.778, 19.909], [3.504, 10.11, 21.546], [6.999, 6.118, 23.134], [8.747, 3.454, 22.032], [5.215, 1.045, 19.589], [7.271, 8.996, 17.817], [1.667, 3.792, 19.783], [5.219, 3.75, 19.954], [6.997, 0.868, 23.132], [8.748, 8.704, 22.029], [1.47, 3.339, 16.058], [1.746, 4.82, 23.505], [8.752, 10.077, 23.497], [5.252, 6.311, 19.57], [8.761, 2.544, 18.183], [1.748, 8.701, 22.029], [7.012, 1.193, 17.772], [3.108, 9.252, 17.797], [6.154, 3.19, 13.286], [5.246, 2.017, 23.56], [5.248, 3.456, 22.032], [5.251, 8.702, 22.03], [1.742, 7.262, 23.559], [6.999, 10.114, 21.548], [10.494, 6.116, 23.135], [7.08, 10.308, 19.421], [10.377, 3.923, 17.914], [1.749, 3.454, 22.03], [3.496, 6.116, 23.137], [6.95, 3.7, 18.151], [8.746, 2.017, 23.559], [7.0, 4.861, 21.55], [0.041, 10.437, 19.421], [0.017, 1.42, 17.949], [6.701, 1.575, 15.112], [10.409, 4.478, 15.624], [4.641, 8.629, 13.966], [10.131, 0.363, 13.957], [6.419, 4.458, 15.794], [3.568, 3.813, 18.025], [1.608, 10.255, 15.726], [9.239, 7.238, 13.498], [3.492, 1.316, 17.528], [0.25, 8.922, 18.096], [8.521, 6.419, 16.132], [6.43, 6.715, 14.535], [3.377, 10.44, 16.3], [7.372, 3.353, 14.833], [3.981, 10.069, 13.273], [1.689, 6.346, 19.848], [3.264, 6.837, 18.028], [5.15, 9.647, 16.529], [5.442, 1.687, 13.887], [1.702, 7.739, 18.541], [6.981, 4.564, 12.36]]}, "structure_after_r2SCAN": {"cell_angstrom": [10.5, 10.5, 29.0], "elements": "Si O O O O Si Si O O O Si O Si O O Si Si O Si Si O O O O O O O Si O O Si O O O O O O O Si O Si Si O O Si O Si O O O O Si O O O O Si O O O Si O O Si O O Si O O Si Si Si O Hf Hf O O O O O O O O Hf O Hf O O O O O Hf O Hf O Hf O O O O O Hf Hf O O Hf Hf O O O O O Hf Hf O O O O Hf Hf O O O O Hf Hf O O O O Hf Hf O O Hf Hf O Hf Hf O O O Hf O O Ce O O O O O Ce O O O O Al Al Al O O O Al Al Al", "tags": "000001011011011100101010101100101100001101100101011011011110000110100100221222121111112221212121122121112212111222111122122112111222222112212211111111111111111111111", "positions_angstrom": [[2.89, 8.423, 6.011], [7.888, 6.806, 6.359], [8.286, 2.009, 7.338], [9.665, 8.575, 5.863], [4.387, 8.602, 5.436], [9.383, 0.139, 12.456], [6.776, 9.222, 8.892], [4.156, 3.376, 10.094], [0.334, 5.486, 13.227], [8.072, 8.752, 8.029], [0.207, 10.032, 15.105], [8.017, 4.895, 10.922], [1.938, 3.24, 7.078], [6.881, 10.346, 10.036], [6.617, 8.069, 12.401], [9.311, 5.014, 10.035], [1.843, 8.073, 8.552], [3.144, 2.26, 6.598], [6.057, 8.348, 13.93], [1.388, 6.0, 6.553], [6.376, 2.206, 10.676], [4.971, 0.527, 5.846], [2.568, 9.738, 12.267], [1.742, 9.541, 5.654], [5.656, 5.831, 11.53], [8.966, 5.626, 8.547], [6.397, 7.872, 9.769], [6.887, 6.159, 15.845], [0.643, 9.047, 8.011], [0.4, 2.81, 6.774], [0.155, 2.039, 10.238], [2.182, 4.626, 6.315], [6.485, 6.883, 17.26], [1.96, 7.1, 12.218], [7.006, 9.18, 5.601], [5.868, 2.868, 6.29], [1.496, 6.551, 8.084], [10.315, 5.756, 6.255], [2.71, 8.338, 11.5], [4.271, 8.055, 11.226], [8.16, 8.385, 6.434], [6.627, 0.764, 11.333], [7.828, 0.683, 12.393], [10.125, 0.452, 6.383], [8.85, 5.644, 6.924], [10.016, 3.526, 10.067], [0.329, 9.528, 6.473], [1.989, 8.402, 10.071], [4.987, 1.571, 8.35], [10.061, 1.067, 11.351], [10.401, 6.046, 10.743], [9.874, 1.693, 7.355], [1.728, 2.172, 10.702], [5.303, 0.651, 12.343], [2.157, 7.042, 5.576], [7.317, 9.183, 14.55], [5.733, 7.373, 11.159], [2.135, 4.705, 11.155], [3.97, 1.128, 14.413], [5.635, 9.435, 7.766], [4.702, 1.822, 6.757], [6.578, 3.609, 8.652], [3.113, 8.473, 7.628], [1.107, 5.784, 11.818], [9.37, 9.034, 12.219], [1.97, 3.516, 8.663], [2.537, 3.48, 10.172], [10.328, 1.296, 8.84], [8.047, 4.34, 6.46], [5.479, 2.709, 9.432], [7.188, 3.207, 7.182], [5.518, 9.542, 6.152], [3.762, 3.19, 21.517], [0.261, 1.72, 22.91], [9.405, 8.686, 17.848], [7.258, 3.19, 21.521], [5.507, 5.677, 23.287], [5.513, 8.118, 23.338], [5.428, 9.823, 19.533], [5.514, 10.927, 23.283], [10.512, 8.443, 14.633], [9.078, 9.794, 19.602], [8.952, 1.792, 19.486], [3.707, 11.194, 19.2], [2.153, 9.809, 19.78], [0.244, 5.992, 19.189], [10.759, 5.718, 21.33], [10.756, 8.441, 21.524], [0.267, 10.969, 21.326], [9.386, 10.114, 16.182], [2.014, 10.924, 23.281], [5.236, 8.582, 17.875], [3.759, 5.718, 21.331], [3.678, 6.006, 19.225], [10.76, 3.192, 21.524], [7.142, 5.978, 19.234], [8.843, 7.069, 19.031], [3.76, 8.439, 21.527], [9.008, 5.677, 23.285], [7.956, 5.012, 13.596], [7.264, 8.437, 21.518], [1.996, 3.316, 17.813], [7.275, 10.694, 15.972], [2.105, 1.895, 19.386], [2.014, 2.866, 23.333], [3.762, 1.72, 22.908], [5.48, 3.398, 17.939], [9.006, 8.122, 23.344], [0.492, 7.374, 17.644], [8.859, 3.471, 15.763], [9.124, 4.553, 19.692], [3.766, 10.964, 21.326], [7.26, 6.971, 22.914], [9.008, 4.307, 21.812], [5.497, 1.853, 19.229], [7.368, 9.513, 17.749], [1.929, 4.587, 19.53], [5.426, 4.574, 19.657], [7.259, 1.722, 22.912], [9.009, 9.557, 21.809], [1.705, 3.745, 15.793], [2.007, 5.674, 23.286], [9.014, 10.93, 23.277], [5.476, 7.154, 19.47], [9.007, 3.21, 18.024], [2.009, 9.555, 21.809], [7.397, 1.727, 17.467], [3.343, 9.859, 17.651], [6.068, 3.437, 13.157], [5.508, 2.87, 23.34], [5.509, 4.31, 21.812], [5.513, 9.555, 21.81], [2.004, 8.116, 23.339], [7.26, 10.967, 21.329], [10.755, 6.97, 22.915], [7.284, 11.078, 19.199], [10.621, 4.633, 17.626], [2.011, 4.308, 21.81], [3.757, 6.969, 22.917], [7.273, 4.343, 18.046], [9.008, 2.87, 23.339], [7.261, 5.715, 21.33], [0.342, 11.261, 19.259], [0.26, 2.107, 17.712], [6.754, 1.85, 14.89], [10.545, 4.731, 15.352], [4.604, 8.964, 13.97], [10.083, 0.464, 13.884], [6.325, 4.611, 15.8], [3.79, 4.504, 17.754], [1.726, 10.449, 15.495], [9.061, 7.378, 13.529], [3.646, 1.912, 17.248], [0.599, 9.74, 18.0], [8.509, 6.518, 15.651], [6.044, 6.924, 14.681], [3.472, 10.933, 16.12], [7.34, 3.652, 14.68], [3.883, 10.314, 13.192], [1.954, 7.127, 19.629], [3.544, 7.471, 17.779], [5.351, 10.185, 16.349], [5.427, 1.922, 13.722], [2.006, 8.512, 18.36], [6.853, 4.746, 12.193]]}, "run_times": ["melt and quench of 2 cells with the learned potential PET-MAD, 64 runs (165 atoms): 2,062 to 5,563 s each on 4 vCPUs (AMD EPYC, Intel Xeon).", "r²SCAN relaxation, 128 runs (165 atoms): 349 to 7,947 s each on 16 vCPUs (AMD EPYC, Intel Xeon).", "HSE06 single point, 4 runs (165 atoms): 695 to 924 s each on 16 vCPUs (AMD EPYC)."]}